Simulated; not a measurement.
{"material": "amorphous AlN", "defect": "interstitial C", "method": "These results are calculated by density functional theory, in the hybrid HSE06 unless a key names another functional. The film is modelled by 6 periodic cells, with no surface, which were chosen from 12 for a low energy and a wide gap. First the learned potential PET-MAD-S 1.6 quenched them from the melt at about 100 K/ps, with springs to keep hot anions from pairing. r²SCAN then aged each by keeping whichever of over 100 local disturbances lowered it, and r²SCAN+rVV10 relaxed it to zero stress. Plain r²SCAN then relaxed its atoms once more. Each site is a random hollow of a cell. The film only relaxes about the defect, and isn't melted or annealed with it, so an impurity that was there during growth may be bonded otherwise. The search can move the defect by a bond or more, and to another place at each charge. Our plane-wave PAW DFT code relaxed each charge at fixed volume and spin, first in r²SCAN (500 eV) from distorted starts and from the neighbouring charges' structures, and then in HSE06 (450 eV) from the best of those, at the k-point (¼, ¼, ¼), with Γ too for the band edges. Spin–orbit coupling and zero-point motion are left out. Charged cells have Kumagai and Oba's correction, and vertical levels that of Gake et al., both in our own code, with the film's dielectric constants from perturbation theory in r²SCAN, at Γ in one to three of its cells.", "known_error": "In our tests, mostly on vacancies, H and main-group guests in oxides and nitrides, a site's thermodynamic level in HSE06 moved by 0.05 eV in VASP at the same structures (root mean square), by 0.2 in a cell four times as large, and by 0.2 with 60% more starts, which moved a mean of six sites by 0.1. Most hardly moved, and a few by 1 eV or more. Those starts moved HSE06's vertical levels by 0.4 eV, and formation energies in both HSE06 and r²SCAN by 0.2, apart from two sites in Si₃N₄. Where we compared them, HSE06's gaps of such cells lay from about 1.5 eV under measured ones (SiO₂ and AlN) to about 1 over (Nb₂O₅), so whether a level near an edge is in a real film's gap isn't settled.", "check_against_measurements": "We found no measured level of an identified defect in an amorphous nitride. In HSE06, eleven vertical levels in amorphous oxides were 0.9 eV from measured absorption, photoemission and detrapping energies (root mean square), which misses our bar of 0.6, though an absorption also has the attraction that these leave out. The error in a change was 1.2 eV, against 2.1 for predicting none. HSE06's thermodynamic levels in two silicate glasses failed against redox potentials in melts: under 80% of pairs were in order, and changes were worse than predicting none. A melt compensates each charge and these cells don't, and the errors follow the defect's charge, by about 1 eV for each unit.", "definitions": "A level is the Fermi level at which two relaxed charges are equal in energy, whatever barrier lies between them. A vertical level keeps the atoms of its first charge, and has no attraction between electron and hole. Each method's edges are its own highest filled and lowest empty levels of the same cell with nothing added. They can be tail states, and they and the film's own traps can lie on the miscoordinated atoms that a fast quench leaves. U is the level at which a charge gains an electron less that at which it loses one. It is given only at sites where every carrier is on or beside the defect, and the spin on the C changes in both steps with no bond between anions made or broken, so its mean needn't be the difference of the mean levels. A carrier counts as spread if under about half of it lies in a sphere of 15 atoms' volume. So small a cell can't hold a shallow, hydrogen-like state. A state with no unpaired electron is spin-restricted. Each method has its own state of each charge, which is the lowest that it found, except that one with a spread carrier has to be 0.7 eV lower to count, and one with a carrier trapped elsewhere 0.5 eV. Charges that weren't tried can be lower, as the film itself can trap further carriers. A bond is any contact within 0.45 Å of the covalent radii's sum that no third atom bridges at over 80°. Formation energies have the Fermi level at the method's own valence edge, and exchange atoms with graphite. They leave out what the glass itself gained, where undoing the defect shows a gain. If the C held all the change, its formal valence would be the charge. An atom's spin or share is that in its Voronoi cell.", "charges_tried": ["+3", "+2", "+1", "0", "−1", "−2", "−3"], "charges_left_out_as_too_large_for_the_cell": ["+4", "−4"], "site": "3 of 6", "place_angstrom": [4.71, 3.06, 2.29], "the_host_cells_atoms_by_number_of_bonds_in_r2scan": {"Al": {"4": 52, "5": 2}, "N": {"3": 3, "4": 48, "5": 3}}, "structure_before_relaxing_made_from_the_r2scan_host": {"lattice_angstrom": [[10.705, 0.008, -0.05], [0.007, 10.596, -0.036], [-0.052, -0.034, 10.426]], "positions_angstrom": {"Al1": [0.18, 5.6, 6.19], "Al2": [9.74, 8.95, 0.03], "Al3": [0.81, 7.41, 4.49], "Al4": [8.64, 6.79, 5.51], "Al5": [7.85, 10.58, 8.71], "Al6": [9.98, 5.23, 3.28], "Al7": [3.62, 3.82, 0.92], "Al8": [7.0, 4.4, 2.62], "Al9": [1.84, 9.58, 0.05], "Al10": [10.07, 8.92, 7.12], "Al11": [5.59, 8.86, 8.34], "Al12": [6.46, 2.64, 7.84], "Al13": [5.96, 7.33, 3.9], "Al14": [3.19, 8.7, 2.7], "Al15": [0.47, 6.68, 9.17], "Al16": [4.3, 9.15, 5.43], "Al17": [2.91, 1.41, 4.51], "Al18": [7.41, 5.04, 7.98], "Al19": [2.12, 4.31, 3.84], "Al20": [-0.01, 2.29, 3.28], "Al21": [10.33, 1.39, 9.77], "Al22": [5.8, 7.03, 6.64], "Al23": [6.03, 1.78, 0.34], "Al24": [1.86, 9.56, 5.66], "Al25": [9.73, 3.55, 8.34], "Al26": [4.44, 5.4, 8.62], "Al27": [6.27, 4.8, 10.29], "Al28": [8.94, 8.24, 2.96], "Al29": [2.64, 1.92, 9.81], "Al30": [7.32, 9.58, 5.58], "Al31": [3.19, 8.3, 8.06], "Al32": [1.85, 4.06, 8.41], "Al33": [8.57, 0.94, 3.85], "Al34": [0.53, 4.23, 0.77], "Al35": [9.81, 0.95, 6.47], "Al36": [3.13, 6.24, 6.01], "Al37": [1.28, 0.94, 7.89], "Al38": [5.68, 10.45, 3.06], "Al39": [5.76, 1.91, 4.73], "Al40": [8.4, 3.54, 5.39], "Al41": [3.64, 7.24, 0.07], "Al42": [3.62, 3.23, 6.63], "Al43": [4.62, 9.96, 0.2], "Al44": [8.93, 6.2, 0.75], "Al45": [4.25, 5.97, 2.02], "Al46": [0.58, 10.03, 2.76], "Al47": [4.13, 0.78, 7.37], "Al48": [8.62, 3.26, 1.11], "Al49": [0.91, 7.22, 1.64], "Al50": [5.06, 4.71, 4.13], "Al51": [3.23, 1.11, 2.06], "Al52": [6.83, 8.67, 0.51], "Al53": [8.11, 7.39, 8.66], "Al54": [8.48, 0.32, 1.46], "N55": [9.85, 3.17, 10.23], "N56": [0.58, 10.27, 6.71], "N57": [6.72, 3.4, 0.99], "N58": [0.59, 3.99, 2.74], "N59": [9.0, 1.91, 2.27], "N60": [4.45, 5.41, 0.15], "N61": [7.79, 5.81, 9.69], "N62": [6.46, 10.6, 1.27], "N63": [7.19, 8.9, 9.14], "N64": [4.9, 6.19, 5.27], "N65": [6.61, 1.32, 9.07], "N66": [4.46, 1.24, 3.45], "N67": [10.4, 7.02, 3.04], "N68": [0.54, 9.0, 1.15], "N69": [2.75, 3.11, 5.08], "N70": [5.2, 2.13, 6.54], "N71": [2.11, 7.81, 9.44], "N72": [4.82, 8.82, 3.64], "N73": [5.82, 8.92, 6.45], "N74": [8.43, 8.01, 1.15], "N75": [1.66, 8.97, 3.89], "N76": [5.11, 8.23, 0.43], "N77": [7.69, 7.96, 4.39], "N78": [6.9, 0.4, 4.43], "N79": [9.37, 5.09, 5.05], "N80": [5.91, 5.89, 2.78], "N81": [3.18, 10.01, 1.32], "N82": [4.1, 2.0, 0.57], "N83": [2.02, 3.67, 10.25], "N84": [10.42, 1.91, 7.93], "N85": [4.74, 7.16, 8.19], "N86": [9.12, 0.07, 10.19], "N87": [3.3, 0.11, 5.81], "N88": [2.81, 7.11, 1.82], "N89": [0.28, 5.02, 7.99], "N90": [6.64, 3.56, 4.31], "N91": [1.51, 1.14, 3.07], "N92": [8.14, 3.51, 7.27], "N93": [2.87, 8.1, 6.28], "N94": [10.35, 7.49, 5.97], "N95": [7.57, 6.6, 7.03], "N96": [9.39, 10.05, 2.99], "N97": [3.17, 4.89, 7.42], "N98": [8.66, 4.9, 2.04], "N99": [3.66, 4.38, 2.74], "N100": [1.35, 0.59, 9.76], "N101": [5.85, 4.27, 8.54], "N102": [9.58, 2.03, 4.94], "N103": [4.12, 9.98, 8.68], "N104": [2.76, 2.12, 7.95], "N105": [9.89, 8.01, 8.79], "N106": [0.11, 6.04, 0.43], "N107": [8.57, 10.18, 6.89], "N108": [1.65, 5.79, 4.98], "C109": [4.71, 3.06, 2.29]}}, "gap_in_hse06_ev": 3.42, "gap_in_r2scan_ev": 2.65, "levels": [{"charges": "+3/+2", "above_valence_edge_in_hse06_ev": -0.5, "below_conduction_edge_in_hse06_ev": 3.93, "above_valence_edge_in_r2scan_ev": -0.47, "notes_on_hse06": ["Here it lies below the valence edge, so charge +3 is at best metastable."]}, {"charges": "+2/+1", "above_valence_edge_in_hse06_ev": 1.47, "below_conduction_edge_in_hse06_ev": 1.95, "above_valence_edge_in_r2scan_ev": 0.82}, {"charges": "+1/0", "above_valence_edge_in_hse06_ev": 2.43, "below_conduction_edge_in_hse06_ev": 1.0, "above_valence_edge_in_r2scan_ev": 1.86}, {"charges": "0/−1", "above_valence_edge_in_hse06_ev": 2.73, "below_conduction_edge_in_hse06_ev": 0.7, "above_valence_edge_in_r2scan_ev": 1.93}, {"charges": "−1/−2", "above_valence_edge_in_hse06_ev": 2.97, "below_conduction_edge_in_hse06_ev": 0.45, "above_valence_edge_in_r2scan_ev": 2.41}, {"charges": "−2/−3", "above_valence_edge_in_hse06_ev": 3.68, "below_conduction_edge_in_hse06_ev": -0.25, "above_valence_edge_in_r2scan_ev": 2.88, "notes_on_hse06": ["Here it lies above the conduction edge, so charge −3 is at best metastable."]}], "vertical_levels": [{"from_charge": "+3", "to_charge": "+2", "above_valence_edge_in_hse06_ev": 1.22, "below_conduction_edge_in_hse06_ev": 2.21}, {"from_charge": "+2", "to_charge": "+1", "above_valence_edge_in_hse06_ev": 2.46, "below_conduction_edge_in_hse06_ev": 0.96}, {"from_charge": "+1", "to_charge": "+2", "above_valence_edge_in_hse06_ev": 0.46, "below_conduction_edge_in_hse06_ev": 2.97}, {"from_charge": "+1", "to_charge": "0", "above_valence_edge_in_hse06_ev": 3.44, "below_conduction_edge_in_hse06_ev": -0.01, "notes_on_hse06": ["Here it lies within the conduction band."]}, {"from_charge": "0", "to_charge": "+1", "above_valence_edge_in_hse06_ev": 1.29, "below_conduction_edge_in_hse06_ev": 2.14}, {"from_charge": "−1", "to_charge": "0", "above_valence_edge_in_hse06_ev": 1.12, "below_conduction_edge_in_hse06_ev": 2.31}, {"from_charge": "−1", "to_charge": "−2", "above_valence_edge_in_hse06_ev": 3.92, "below_conduction_edge_in_hse06_ev": -0.5, "notes_on_hse06": ["Here it lies within the conduction band."]}, {"from_charge": "−2", "to_charge": "−1", "above_valence_edge_in_hse06_ev": 1.95, "below_conduction_edge_in_hse06_ev": 1.47}, {"from_charge": "−3", "to_charge": "−2", "above_valence_edge_in_hse06_ev": 1.38, "below_conduction_edge_in_hse06_ev": 2.04}], "u_by_charge_in_hse06_ev": {"+2": 1.98, "+1": 0.96, "0": 0.3, "−1": 0.24, "−2": 0.7}, "states_in_hse06": [{"charge": "+3", "unpaired_electrons": 1, "carriers": "on or beside the defect", "formation_energy_in_r2scan_ev": 1.03, "correction_included_in_hse06_ev": 2.07, "bonds_of_the_added_C": "N at 1.43, N at 1.45, N at 1.47, Al at 2.40 Å", "atoms_with_most_spin": [{"atom": "C109", "spin": 0.38}, {"atom": "N99", "spin": 0.14, "from_the_added_atom_angstrom": 1.4, "bonds": "C at 1.43, Al at 1.94, Al at 1.96, Al at 1.97 Å"}, {"atom": "N69", "spin": 0.12, "from_the_added_atom_angstrom": 1.5, "bonds": "C at 1.47, Al at 1.92, Al at 1.92, Al at 1.94 Å"}], "other_minima": [{"uncorrected_energy_over_this_in_hse06_ev": -0.41, "unpaired_electrons": 1, "carriers": "some trapped elsewhere in the film"}], "unpaired_electrons_tried_in_either_method": [1], "starts": {"HSE06": 3, "r²SCAN": 22}, "largest_force_ev_per_angstrom": 0.019, "relaxed_positions_of_atoms_that_moved_over_0.15_angstrom": {"Al7": [3.63, 3.74, 0.73], "Al17": [2.75, 1.33, 4.52], "Al19": [1.93, 4.47, 3.8], "Al38": [5.86, 10.26, 3.01], "Al45": [4.21, 5.78, 2.12], "Al50": [5.5, 4.77, 4.52], "N66": [4.32, 1.8, 3.46], "N69": [2.96, 3.21, 4.83], "N80": [5.82, 5.74, 2.94], "N88": [2.82, 6.99, 1.93], "N90": [6.84, 3.51, 4.38], "N99": [3.48, 4.06, 2.65], "C109": [3.91, 3.17, 3.7]}}, {"charge": "+2", "unpaired_electrons": 0, "carriers": "on or beside the defect", "lowest_of_the_charges_tried_at_fermi_levels": "below 1.47 eV", "formation_energy_in_r2scan_ev": 0.56, "correction_included_in_hse06_ev": 1.0, "bonds_of_the_added_C": "N at 1.37, N at 1.38, Al at 2.01 Å", "other_minima": [{"uncorrected_energy_over_this_in_hse06_ev": 0.34, "unpaired_electrons": 0}], "unpaired_electrons_tried_in_either_method": [0, 2], "starts": {"HSE06": 2, "r²SCAN": 18}, "largest_force_ev_per_angstrom": 0.051, "relaxed_positions_of_atoms_that_moved_over_0.15_angstrom": {"Al19": [1.82, 4.45, 3.78], "Al50": [5.54, 4.78, 4.53], "N58": [0.44, 3.99, 2.71], "N64": [4.98, 6.29, 5.38], "N69": [2.96, 3.23, 4.8], "N80": [5.86, 5.77, 2.93], "N90": [6.88, 3.51, 4.36], "N99": [3.42, 4.2, 2.73], "C109": [3.9, 3.77, 3.94]}}, {"charge": "+1", "unpaired_electrons": 1, "carriers": "on or beside the defect", "lowest_of_the_charges_tried_at_fermi_levels": "above 1.47 eV and below 2.43 eV", "formation_energy_in_r2scan_ev": 1.38, "correction_included_in_hse06_ev": 0.31, "bonds_of_the_added_C": "N at 1.46, N at 1.47, Al at 1.94 Å", "atoms_with_most_spin": [{"atom": "C109", "spin": 0.59}], "unpaired_electrons_tried_in_either_method": [1], "starts": {"HSE06": 1, "r²SCAN": 30}, "largest_force_ev_per_angstrom": 0.018, "relaxed_positions_of_atoms_that_moved_over_0.15_angstrom": {"Al19": [1.88, 4.4, 3.79], "Al22": [5.87, 7.16, 6.74], "Al45": [4.19, 5.81, 2.15], "Al50": [5.48, 4.8, 4.54], "N64": [5.01, 6.34, 5.39], "N69": [2.89, 3.14, 4.84], "N80": [5.83, 5.78, 2.92], "N90": [6.88, 3.54, 4.37], "N99": [3.43, 4.16, 2.7], "C109": [3.93, 3.75, 4.02]}}, {"charge": "0", "unpaired_electrons": 0, "carriers": "on or beside the defect", "lowest_of_the_charges_tried_at_fermi_levels": "above 2.43 eV and below 2.73 eV", "formation_energy_in_r2scan_ev": 3.24, "bonds_of_the_added_C": "N at 1.54, N at 1.58, Al at 1.91, Al at 2.27 Å", "other_minima": [{"uncorrected_energy_over_this_in_hse06_ev": 0.5, "unpaired_electrons": 2}], "unpaired_electrons_tried_in_either_method": [0, 2], "starts": {"HSE06": 2, "r²SCAN": 37}, "largest_force_ev_per_angstrom": 0.013, "relaxed_positions_of_atoms_that_moved_over_0.15_angstrom": {"Al7": [3.65, 3.68, 0.83], "Al11": [5.53, 8.86, 8.56], "Al17": [2.87, 1.26, 4.41], "Al19": [1.97, 4.36, 3.8], "Al22": [5.89, 7.21, 6.75], "Al39": [5.61, 2.12, 4.56], "Al43": [4.51, 10.1, 0.16], "Al45": [4.15, 5.76, 2.17], "Al50": [5.44, 4.84, 4.57], "N64": [5.05, 6.41, 5.39], "N66": [4.38, 1.13, 3.34], "N69": [2.81, 3.06, 4.87], "N73": [5.8, 9.08, 6.57], "N76": [5.11, 8.37, 0.25], "N80": [5.81, 5.81, 2.91], "N82": [4.11, 1.84, 0.46], "N90": [6.89, 3.61, 4.38], "N99": [3.48, 4.08, 2.68], "C109": [4.01, 3.66, 4.12]}}, {"charge": "−1", "unpaired_electrons": 1, "carriers": "on or beside the defect", "lowest_of_the_charges_tried_at_fermi_levels": "above 2.73 eV and below 2.97 eV", "formation_energy_in_r2scan_ev": 5.17, "correction_included_in_hse06_ev": 0.08, "bonds_of_the_added_C": "N at 1.43, Al at 1.85, Al at 1.95, Al at 2.08, Al at 2.33 Å", "atoms_with_most_spin": [{"atom": "C109", "spin": 0.52}, {"atom": "N69", "spin": 0.17, "from_the_added_atom_angstrom": 1.4, "bonds": "C at 1.43, Al at 1.85, Al at 1.92, Al at 1.98 Å"}], "other_minima": [{"uncorrected_energy_over_this_in_hse06_ev": 0.12, "unpaired_electrons": 1}], "unpaired_electrons_tried_in_either_method": [1, 3], "starts": {"HSE06": 2, "r²SCAN": 37}, "largest_force_ev_per_angstrom": 0.011, "relaxed_positions_of_atoms_that_moved_over_0.15_angstrom": {"Al7": [3.57, 3.77, 0.61], "Al11": [5.52, 8.85, 8.61], "Al22": [5.88, 7.22, 6.75], "Al29": [2.66, 1.82, 9.67], "Al32": [1.81, 3.99, 8.27], "Al36": [3.19, 6.08, 5.85], "Al42": [3.78, 3.21, 6.68], "Al43": [4.49, 10.16, 0.16], "Al45": [4.04, 5.67, 2.12], "Al50": [5.37, 4.82, 4.58], "N58": [0.43, 3.97, 2.74], "N64": [5.06, 6.44, 5.37], "N73": [5.78, 9.08, 6.57], "N76": [5.11, 8.44, 0.25], "N80": [5.71, 5.75, 2.9], "N82": [4.13, 1.86, 0.42], "N83": [1.96, 3.54, 10.06], "N90": [6.8, 3.56, 4.38], "N99": [3.15, 4.12, 2.28], "C109": [3.73, 4.02, 4.9]}}, {"charge": "−2", "unpaired_electrons": 0, "carriers": "on or beside the defect", "lowest_of_the_charges_tried_at_fermi_levels": "above 2.97 eV", "formation_energy_in_r2scan_ev": 7.58, "correction_included_in_hse06_ev": 0.55, "bonds_of_the_added_C": "N at 1.54, Al at 1.81, Al at 1.91, Al at 2.07, Al at 2.10 Å", "unpaired_electrons_tried_in_either_method": [0, 2], "starts": {"HSE06": 1, "r²SCAN": 47}, "largest_force_ev_per_angstrom": 0.018, "relaxed_positions_of_atoms_that_moved_over_0.15_angstrom": {"Al7": [3.55, 3.77, 0.59], "Al11": [5.52, 8.86, 8.58], "Al22": [5.88, 7.21, 6.74], "Al29": [2.66, 1.8, 9.66], "Al32": [1.78, 3.98, 8.29], "Al36": [3.22, 5.92, 5.81], "Al43": [4.49, 10.16, 0.14], "Al45": [4.02, 5.65, 2.14], "Al50": [5.38, 4.8, 4.54], "N58": [0.42, 3.96, 2.76], "N64": [5.11, 6.44, 5.34], "N73": [5.79, 9.07, 6.57], "N76": [5.11, 8.44, 0.25], "N80": [5.72, 5.76, 2.85], "N82": [4.13, 1.86, 0.41], "N83": [1.94, 3.5, 10.06], "N90": [6.84, 3.56, 4.36], "N99": [3.05, 4.14, 2.22], "C109": [3.76, 4.1, 4.92]}}, {"charge": "−3", "unpaired_electrons": 1, "carriers": "on or beside the defect", "formation_energy_in_r2scan_ev": 10.46, "correction_included_in_hse06_ev": 1.19, "bonds_of_the_added_C": "Al at 1.88, Al at 1.97, Al at 2.03, Al at 2.20 Å", "atoms_with_most_spin": [{"atom": "C109", "spin": 0.69}], "other_minima": [{"uncorrected_energy_over_this_in_hse06_ev": 0.37, "unpaired_electrons": 1}], "unpaired_electrons_tried_in_either_method": [1], "starts": {"HSE06": 2, "r²SCAN": 43}, "largest_force_ev_per_angstrom": 0.026, "relaxed_positions_of_atoms_that_moved_over_0.15_angstrom": {"Al7": [3.67, 3.8, 0.54], "Al11": [5.51, 8.92, 8.57], "Al17": [2.7, 1.26, 4.51], "Al19": [2.01, 4.08, 4.02], "Al22": [5.97, 7.3, 6.78], "Al29": [2.65, 1.8, 9.68], "Al32": [1.88, 3.94, 8.24], "Al36": [3.22, 6.09, 5.79], "Al41": [3.78, 7.12, 0.3], "Al42": [3.47, 3.33, 6.21], "Al43": [4.45, 10.19, 0.19], "Al45": [3.82, 5.45, 2.72], "Al50": [5.52, 4.96, 4.64], "Al51": [3.16, 1.5, 2.07], "Al52": [6.81, 8.82, 0.53], "N58": [0.42, 3.95, 2.75], "N60": [4.48, 5.38, -0.02], "N64": [5.21, 6.59, 5.37], "N69": [1.98, 2.72, 5.28], "N71": [2.19, 7.7, 9.55], "N73": [5.83, 9.15, 6.59], "N76": [5.08, 8.44, 0.31], "N80": [5.69, 5.78, 2.87], "N82": [4.19, 1.8, 0.34], "N83": [1.99, 3.56, 10.07], "N88": [2.86, 6.98, 2.01], "N90": [6.78, 3.58, 4.37], "N99": [3.8, 4.58, 4.66], "C109": [3.05, 3.68, 2.32]}}]}